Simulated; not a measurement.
{"formula": "La2Pd3ZnAs4", "space_group": "P-4m2", "property": "optical response and colour of a metal", "method": {"name": "r²SCAN", "program": "dft", "known_error": "In our tests on 21 metals, its reflectance near 633 nm missed the measured one by 4 percentage points in the median, but by 19 to 28 in copper, TiN and AuAl₂, and in an earlier test by 38 in VN."}, "notes": ["The spectrum is that of independent particles, without local fields or spin–orbit coupling. The free electrons' damping isn't calculated, but taken as 0.1 eV. The transitions between bands are smeared by 0.1 eV, and their lifetimes, which would smooth peaks and dips, are left out.", "A reflectance is a flat surface's at normal incidence, and the colour is that of its mirror reflection in daylight. They and ε are means over polarisations. The film is free-standing and has that mean ε, and the sunlight is AM1.5G. The sphere is far smaller than the wavelength, and a value for a range is a mean over photon energy. The dip is the lowest clear local minimum from 390 to 750 nm, and its place is only rough.", "r²SCAN misplaces the f levels of La, so the transitions from or to them are unreliable.", "The lowest plasmon is taken as the first energy at which ε₁ rises through zero with an ε₂ under 2, or under 5 if that zero is sharp. The strongest peak of energy loss can lie far higher. Over 8 eV ε₁ often grazes zero, so the plasmon can be many eV wide, and another zero could have counted. Its energy hasn't been tested against measurement."], "structure": {"cell": {"a": 4.457, "c": 10.008}, "sites": [["La", "2g", 0, 0.5, 0.2567], ["Pd", "1a", 0, 0, 0], ["Pd", "2g", 0, 0.5, 0.6176], ["Zn", "1b", 0.5, 0.5, 0], ["As", "1c", 0.5, 0.5, 0.5], ["As", "1d", 0, 0, 0.5], ["As", "2g", 0, 0.5, 0.8663]], "relaxed_in": "r²SCAN", "starting_structure": "a calculated one from the Alexandria database"}, "values": {"unscreened_plasma_energy_of_free_electrons_eV": 3.19, "least_unscreened_plasma_energy_over_polarisations_eV": 2.12, "polarisation_of_plasmon_and_onset": "across c", "lowest_plasmon_eV": 14.55, "interband_onset_eV": null, "reflectance_percent": {"450 nm": 48, "550 nm": 47, "633 nm": 44, "650 nm": 44}, "permittivity_at_633_nm": {"ε1": 5.5, "ε2": 15}, "dip_in_reflectance": {"wavelength_nm": 650, "reflectance_percent": 44}, "interband_ε2": {"0.5 eV": 63, "0.75 eV": 37, "1 eV": 24, "1.25 eV": 15, "1.5 eV": 14, "2 eV": 15, "3 eV": 13, "5 eV": 8.1}, "colour_CIELAB": {"L*": 74, "a*": -2, "b*": -1, "C*": 2}, "sunlight_absorbed_by_an_opaque_piece_percent": 47, "daylight_through_a_10_nm_film_percent": 27, "width_of_hyperbolic_range_eV": 0.0, "absorption_of_a_small_sphere_in_water_um2_per_um3": {"400 to 700 nm": 15, "700 to 1350 nm": 7.6}, "mean_interband_ε2_from_800_to_2500_nm": 27}, "ground_state": {"method": "r²SCAN", "program": "dft", "energy_above_hull_meV_per_atom": 84, "magnetic_order": "none"}, "notes_on_the_results": {"notes": ["The free electrons' plasma energy is 3.19 eV (3.6 across c and 2.1 along c). The plasmon is given for light polarised across c, where the crystal conducts best. That polarisation's ε₁ first rises through zero at 1.52 eV, but with an ε₂ of 13 that is too damped to count as a plasmon. The lowest zero that is sharp, or has little loss, is the plasmon at 14.55 eV.", "For light polarised across c, the ε₂ of the transitions between bands is already over 1 at 0.3 eV, the lowest energy that is looked at, so no onset is given. A clear window, in which it stays under 1 just above the plasmon, is looked for only where the plasmon lies under 5 eV.", "The absorption of a small sphere of it in water has no strong, clear peak between 0.5 and 5 eV, but rises to 56 μm² per μm³ by 5 eV. The sphere's plasmon needs ε₁ near −3.5 and a small ε₂.", "From 0.68 eV to 1.52 eV, ε₁ is negative for one polarisation and positive for another, and that is the widest of several such stretches. But to count as hyperbolic it has to be larger in size than ε₂ in both, and no such range is 0.05 eV wide. Within that stretch it comes nearest at 1.32 eV, where ε is −5.6 + 14i across c and 7.4 + 18i along c."]}, "run_times": {"this_property": ["r²SCAN single point with independent-particle optics (10 atoms, 294 k-points, 147-point k-mesh for the optics, 172 bands, k·p interpolation between the k-points): 2.6 min on 4 vCPUs (Intel Xeon)."]}}